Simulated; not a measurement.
{"formula": "Ca2AuGa3", "space_group": "Fmmm", "property": "relaxed structure and formation energy", "method": {"name": "r²SCAN", "program": "dft", "known_error": "On alloys and other crystals with few anions or none in our tests, it missed measured formation enthalpies by 0.05 eV per atom and volumes by 1.5% on average. Its competing phases and elements may have used any of our builds. Put on one zero, their energies agreed within 0.13 meV per atom in nine of ten, but about one magnetic run in fifty ended in another state."}, "notes": ["A learned potential took the relaxation's first steps, and DFT finished it. No distortion of lower symmetry was looked for, except any that an order of spins or orbitals brings, so the crystal may be unstable against one.", "The values with spin–orbit coupling rest on a further run, with no atom moved. All the others leave it out.", "The hull is built from a list of measured and predicted phases of these elements, in the same method. Most of those were relaxed by a learned potential and then loosely by DFT, which in a few left the potential's cell as it was.", "In our tests the cohesive energies of 22 transition metals missed by 0.4 eV per atom on average, and a compound carries its elements' errors in proportion.", "The states at the Fermi level are averaged over about 0.1 eV.", "A label such as Ca1 counts that element's sites, in the structure's order.", "The formation energy is relative to fcc Ca, fcc Au and α-Ga."], "structure": {"cell": {"a": 7.449, "b": 8.957, "c": 15.54}, "sites": [["Ca", "8f", 0.25, 0.25, 0.25], ["Ca", "8g", 0.2424, 0, 0], ["Au", "8i", 0, 0, 0.1676], ["Ga", "8i", 0, 0, 0.3349], ["Ga", "16m", 0, 0.2479, 0.4172]], "relaxed_in": "r²SCAN", "before_relaxation": {"source": "a calculated one from the Alexandria database", "space_group": "Fmmm", "cell": {"a": 7.391, "b": 9.082, "c": 15.766}, "sites": [["Ca", "8f", 0.25, 0.25, 0.25], ["Ca", "8g", 0.2443, 0, 0], ["Au", "8i", 0, 0, 0.1673], ["Ga", "8i", 0, 0, 0.3348], ["Ga", "16m", 0, 0.2487, 0.4171]]}}, "values": {"formation_energy_eV_per_atom": -0.663, "energy_above_hull_meV_per_atom": 26, "cohesive_energy_eV_per_atom": 3.35, "band_gap_eV": 0.0, "states_at_fermi_level_per_eV_per_atom": 0.41, "unenhanced_sommerfeld_coefficient_mJ_per_K2_per_mol_of_atoms": 0.97, "density_g_per_cm3": 6.23, "volume_Å3_per_atom": 21.6, "magnetic_order": "none", "formation_energy_with_spin_orbit_eV_per_atom": -0.672, "band_gap_with_spin_orbit_eV": 0.0, "states_at_fermi_level_with_spin_orbit_per_eV_per_atom": 0.41, "dimensions_of_bonding": 3, "is_polar": false, "nearest_neighbours_Å": {"Ga–Ga": 2.56, "Au–Ga": 2.6, "Ca–Ga": 3.16, "Ca–Au": 3.17}, "neighbours": {"Ca1": "4 Au at 3.18 Å, 8 Ga at 3.20 Å and 2 Ca at 3.72 Å", "Ca2": "10 Ga (4 at 3.16 and 6 at 3.20 Å), 2 Au at 3.17 Å and 2 Ca at 3.61 and 3.84 Å", "Au": "3 Ga (1 at 2.60 and 2 at 2.61 Å) and 6 Ca (2 at 3.17 and 4 at 3.18 Å)", "Ga1": "2 Ga at 2.56 Å, 1 Au at 2.60 Å and 6 Ca at 3.20 Å", "Ga2": "2 Ga at 2.56 and 2.57 Å, 1 Au at 2.61 Å and 6 Ca (2 at 3.16 and 4 at 3.20 Å)"}, "lowest_mixture_of_other_formulas": [{"formula": "CaGa2", "space_group": "P6_3/mmc", "share_of_atoms": 0.5, "formation_energy_eV_per_atom": -0.601, "structure_is_from": "the Materials Project"}, {"formula": "CaAuGa", "space_group": "Imm2", "share_of_atoms": 0.5, "formation_energy_eV_per_atom": -0.776, "structure_is_by_analogy": true}], "energy_above_that_mixture_meV_per_atom": 26}, "notes_on_the_results": {"notes": ["Another structure of this formula, one built by analogy with a form of Ca₂ZnGa₃, in space group Cm, lies 20 meV per atom below the crystal. That structure has a formation energy of −0.683 eV per atom and 21.1 Å³ per atom, and is listed with 6 atoms in its primitive cell. On its own mesh of k-points, that structure's gap is zero in r²SCAN.", "The CaAuGa in the mixture lies 7 meV per atom below a measured form, which is in space group Pnma (COD 1510615).", "The relaxed crystal is itself among the listed phases, one from Alexandria.", "No moments survive from a start with parallel spins."]}, "run_times": {"relaxation_and_ground_state": ["The learned potential PET-MAD, first guess at the structure, which DFT may not use (12 atoms): 14 s on 4 vCPUs (AMD EPYC).", "r²SCAN single point, 3 runs (12 atoms): from 13 s (128 k-points, light settings) to 25 s (128 k-points, spin-polarised, light settings) on 4 vCPUs (AMD EPYC), summing to 56 s.", "r²SCAN single point (12 atoms, 400 k-points): 12 s on 16 vCPUs (AMD EPYC).", "r²SCAN relaxation, 2 runs (12 atoms): 13 s (189 k-points, 5 steps) and 20 s (400 k-points, 6 steps) on 16 vCPUs (AMD EPYC).", "r²SCAN single point with band energies (12 atoms, 189 k-points, bands at 160 k-points): 18 s on 16 vCPUs (AMD EPYC).", "r²SCAN single point with density of states (12 atoms, 75 k-points, 600-point k-mesh for the density of states): 13 s on 16 vCPUs (AMD EPYC).", "r²SCAN+SOC single point with density of states (12 atoms, 75 k-points, 600-point k-mesh for the density of states): 31 s on 16 vCPUs (AMD EPYC).", "Together these used 33 vCPU-minutes."]}}